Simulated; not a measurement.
{"formula": "LiPaCl6", "space_group": "C2/m", "property": "band gap", "method": {"name": "HSE06, without phonons or spin–orbit coupling, but for the values that name the coupling", "program": "dft", "known_error": "In our three tests on gaps that end in an empty f level, HSE06 without spin–orbit coupling lay 0 to 1.1 eV above the measured optical gap."}, "notes": ["HSE06's band edges were sought on its k-mesh, at points where the ground state's bands lie at or near their edges, and where its own levels pointed to a narrower gap. So a place that symmetry doesn't fix is usually taken from those bands, and is only rough.", "The change that spin–orbit coupling makes to the gap is from HSE06 made self-consistent with it.", "Coordinates of k are in the reciprocal axes of the conventional cell.", "The remaining notes are on the crystal's structure and ground state.", "Few compounds of Pa have been made, so a missing competing phase is likelier than usual."], "structure": {"cell": {"a": 6.364, "b": 10.959, "c": 6.354, "beta": 108.5}, "sites": [["Li", "2a", 0, 0, 0], ["Pa", "2d", 0, 0.5, 0.5], ["Cl", "4i", 0.2523, 0, 0.7445], ["Cl", "8j", 0.25, 0.3405, 0.753]], "relaxed_in": "r²SCAN+rVV10", "starting_structure": "a calculated one from the Alexandria database"}, "values": {"band_gap_eV": 4.09, "gap_type": "indirect, but nearly direct", "valence_top_at": "near k = (0.6, 0, −0.58)", "conduction_bottom_at": "zone-boundary point k = (0, 1, 0.5)", "least_direct_gap_eV": 4.1, "least_direct_gap_at": "near k = (0.6, 0, −0.58)", "band_gap_with_spin_orbit_eV": 3.92, "least_direct_gap_with_spin_orbit_eV": 3.94}, "ground_state": {"method": "r²SCAN+rVV10", "program": "dft", "energy_above_hull_meV_per_atom": 0, "band_gap_eV": 2.77, "band_gap_with_spin_orbit_eV": 2.63, "magnetic_order": "none"}, "run_times": {"this_property": ["HSE06 single point with band energies, 2 runs (8 atoms): 22 s (3×3×3 k-mesh, bands at 2 k-points) and 61 s (45 k-points, bands at 7 k-points) on 16 vCPUs.", "HSE06+SOC single point with band energies (8 atoms, 3×3×3 k-mesh, bands at 2 k-points): 98 s on 16 vCPUs (AMD EPYC).", "Together these used 48 vCPU-minutes."]}}